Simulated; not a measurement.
{"formula": "SrCu2O4", "space_group": "I4_1/a", "property": "Seebeck coefficient against doping and temperature", "of": {"carriers": "holes"}, "method": {"name": "Boltzmann equation at a constant relaxation time, on r²SCAN's bands with spin–orbit coupling", "program": "The DFT code and BoltzTraP2 26.3.1"}, "notes": ["BoltzTraP2 interpolated the bands from 102 k-points that symmetry leaves distinct, and misses further points near the edges by about 2 meV.", "Each mass is that of one parabolic band with as many holes and the same conductivity or Seebeck coefficient. Those are of the holes alone, and count the undoped crystal's own among them.", "The values without an axis are for grains of all orientations side by side.", "While one sign of carrier conducts, the coefficient depends on how the relaxation time changes with energy, and not on its length. The second set of values has scattering in proportion to the density of states, which in doped crystals missed measurements by more, nearly always falling short, and sometimes had the wrong sign.", "Doping only moves the Fermi level in the static crystal's bands, which is crude at 10²¹ per cm³. Phonon drag and polarons are left out, and whether the crystal can be so doped or so heated isn't calculated.", "The remaining notes are on the crystal's structure and ground state.", "In our tests on oxides and fluorides of Cu or Ag that is beyond divalent, the gap in r²SCAN was typically 45 to 65% narrower than HSE06's, which may itself be too wide."], "caution": "Some of these results are doubtful; see the notes after them.", "values": {"net_doping_per_cm3": [1e+18, 1e+19, 1e+20, 1e+21], "seebeck_coefficient_microvolt_per_K": {"300 K": [834, 635, 437, 236], "600 K": [826, 687, 489, 290], "900 K": [-88, 331, 510, 320]}, "seebeck_coefficient_with_scattering_by_density_of_states_microvolt_per_K": {"300 K": [852, 654, 456, 257], "600 K": [692, 693, 497, 298], "900 K": [-398, -34, 499, 323]}, "seebeck_coefficient_by_axis_microvolt_per_K": {"a": {"300 K": [829, 630, 432, 231], "600 K": [814, 678, 480, 282], "900 K": [-98, 319, 504, 314]}, "c": {"300 K": [843, 645, 447, 247], "600 K": [845, 700, 502, 304], "900 K": [-74, 350, 519, 328]}}, "conductivity_over_relaxation_time_1e18_per_ohm_m_s": {"300 K": [0.0028, 0.028, 0.28, 2.7], "600 K": [0.0024, 0.023, 0.23, 2.2], "900 K": [0.03, 0.034, 0.2, 2.0]}, "conductivity_over_relaxation_time_by_axis_1e18_per_ohm_m_s": {"a": {"300 K": [0.0027, 0.027, 0.27, 2.6], "600 K": [0.0022, 0.021, 0.21, 2.0], "900 K": [0.027, 0.03, 0.18, 1.8]}, "c": {"300 K": [0.0029, 0.029, 0.29, 2.8], "600 K": [0.0027, 0.026, 0.26, 2.6], "900 K": [0.035, 0.04, 0.25, 2.4]}}, "undoped_seebeck_coefficient_microvolt_per_K": {"600 K": -266, "900 K": -141}, "undoped_seebeck_coefficient_with_scattering_by_density_of_states_microvolt_per_K": {"600 K": -676, "900 K": -425}, "undoped_seebeck_coefficient_by_axis_microvolt_per_K": {"a": {"600 K": -291, "900 K": -149}, "c": {"600 K": -221, "900 K": -129}}, "undoped_conductivity_over_relaxation_time_1e18_per_ohm_m_s": {"600 K": 0.00084, "900 K": 0.031}, "undoped_conductivity_over_relaxation_time_by_axis_1e18_per_ohm_m_s": {"a": {"600 K": 0.00081, "900 K": 0.028}, "c": {"600 K": 0.0009, "900 K": 0.036}}, "undoped_carriers_of_each_sign_per_cm3": {"600 K": 1.3e+17, "900 K": 5.5e+18}, "fermi_level_below_the_valence_band_top_eV": {"300 K": [-0.21, -0.15, -0.09, -0.02], "600 K": [-0.45, -0.33, -0.21, -0.09], "900 K": [-0.56, -0.5, -0.34, -0.16]}, "conductivity_mass_in_electron_masses": {"300 K": [10, 10, 10, 11], "600 K": [12, 12, 12, 13], "900 K": [14, 14, 14, 14]}, "seebeck_mass_in_electron_masses": {"300 K": [14, 14, 14, 13], "600 K": [10, 10, 10, 10], "900 K": [8.7, 8.7, 8.7, 8.6]}, "highest_power_factor_over_relaxation_time_1e10_W_per_m_K2_s": {"300 K": 15, "600 K": 19, "900 K": 20}, "doping_at_that_power_factor_per_cm3": {"300 K": 1e+21, "600 K": 1e+21, "900 K": 1e+21}, "seebeck_coefficient_at_that_power_factor_microvolt_per_K": {"300 K": 236, "600 K": 290, "900 K": 320}, "gap_of_these_bands_eV": 1.02}, "structure": {"origin_choice": 2, "cell": {"a": 5.954, "c": 9.464}, "sites": [["Sr", "4a", 0, 0.25, 0.125], ["Cu", "8d", 0, 0, 0.5], ["O", "16f", 0.1426, 0.0103, 0.3283]], "relaxed_in": "r²SCAN", "starting_structure": "a calculated one, made by putting other elements into a structure from the Materials Project or the Crystallography Open Database and relaxing it with the learned potential PET-OMat"}, "ground_state": {"method": "r²SCAN", "program": "dft", "energy_above_hull_meV_per_atom": 0, "magnetic_order": "none"}, "notes_on_the_results": {"notes": ["The undoped crystal's own electrons and holes change the coefficient by 10 μV/K or more up to 10¹⁸ per cm³ at 600 K and up to 10¹⁹ at 900 K, and the second set's often at heavier doping and lower temperature too. Those values, of which some even have their sign reversed, hang on the gap, and on giving electrons and holes the same relaxation time. r²SCAN usually makes a gap too narrow. HSE06 gives these bands a gap of 2.30 eV.", "The holes are so heavy that they may hop rather than move in bands, which the calculation assumes.", "The bands have a gap of 1.02 eV, against a gap of 1.02 eV without spin–orbit coupling.", "Within 0.3 eV of their top, the valence bands have maxima at the zone-boundary point k = (0.5, 0, 0.5) (one valley), at the zone-boundary point k = (0.5, 0.5, 0) (2 valleys, 0.08 eV lower), at Γ (one valley, 0.13 eV lower) and at a point near k = (0.33, 0.05, 0) (4 valleys, 0.27 eV lower). Here k is in the reciprocal axes of the conventional cell. Valleys with a barrier of under 15 meV between them count as one.", "The undoped values hang on the gap, and the coefficient above all on the assumption that electrons and holes have the same relaxation time. At 600 K the coefficient can be tens of μV/K off, since the sums count no state over 18 kT from the Fermi level. At 300 K the gap is too wide for the sums to give them.", "The highest power factor is sought among the dopings of 10¹⁷ to 10²¹ per cm³ that give the coefficient the carriers' own sign, and leave the Fermi level within 0.5 eV of the gap. At 300, 600 and 900 K it is still rising at one of those limits."], "on_the_method": {"known_error": "In our only tests with gaps over 1 eV in r²SCAN, on three oxides and TiCoSb, whose gaps reach 2.2 eV, it fell short of all 14 measured coefficients, typically by a third."}}, "run_times": {"this_property": ["r²SCAN+SOC single point with band energies, 2 runs (14 atoms, 4×4×4 k-mesh): 16 s (bands at 39 k-points) and 27 s (bands at 95 k-points) on 16 vCPUs (AMD EPYC).", "BoltzTraP2, band interpolation and Boltzmann transport (14 atoms, 15 bands, 102 irreducible k-points): 7 s on 4 vCPUs (AMD EPYC).", "BoltzTraP2, band interpolation and search for valleys (14 atoms, 15 bands, 102 irreducible k-points): 3 s on 4 vCPUs (AMD EPYC).", "Together these used 12 vCPU-minutes."]}}